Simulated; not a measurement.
{"formula": "Sc11Rh4Ga9", "space_group": "Cmmm", "property": "plasma frequency and Fermi velocity", "method": {"name": "r²SCAN", "program": "The DFT code and BoltzTraP2 26.3.1", "known_error": "In our tests on 28 metals, its plasma frequencies missed the measured ones by 13% in the median and were mostly too high, most of all in the magnets Fe and FeSn, at 1.7 and 2.6 times the measured."}, "notes": ["BoltzTraP2 interpolated the bands from 1557 irreducible k-points. The sums over the Fermi surface are at 300 K, without spin–orbit coupling. The plasma frequency is Drude's, unscreened. All electrons are taken to have one mean free path λ, which isn't calculated. Correlations that make electrons heavier are left out."], "structure": {"cell": {"a": 13.271, "b": 19.906, "c": 3.308}, "sites": [["Sc", "2a", 0, 0, 0], ["Sc", "4g", 0.3049, 0, 0], ["Sc", "4i", 0, 0.1629, 0], ["Sc", "4i", 0, 0.3718, 0], ["Sc", "8p", 0.2382, 0.1723, 0], ["Rh", "8q", 0.1564, 0.3976, 0.5], ["Ga", "2c", 0.5, 0, 0.5], ["Ga", "8q", 0.1033, 0.2648, 0.5], ["Ga", "8q", 0.144, 0.0706, 0.5]], "relaxed_in": "r²SCAN", "starting_structure": "a calculated one from the Alexandria database"}, "values": {"plasma_frequency_eV": 3.12, "rms_fermi_velocity_1e5_m_per_s": 3.64, "resistivity_times_mean_free_path_1e-16_ohm_m2": 23.1, "lowest_plasma_frequency_eV": 1.5, "highest_plasma_frequency_eV": 4.79, "resistivity_times_mean_free_path_along_best_axis_1e-16_ohm_m2": 11.6, "resistivity_times_mean_free_path_along_worst_axis_1e-16_ohm_m2": 57.6}, "ground_state": {"method": "r²SCAN", "program": "dft", "energy_above_hull_meV_per_atom": 23, "magnetic_order": "none"}, "notes_on_the_results": {"notes": ["The plasma frequency is 4.79 eV along c, 1.99 along a and 1.50 along b, with a root mean square of 3.12. On their own k-mesh, these sums have 0.51 states per eV and atom at the Fermi level.", "The resistivity times λ is 11.6 × 10⁻¹⁶ Ω m² along c, 38.7 along a and 57.6 along b, with a harmonic mean of 23.1."]}, "run_times": {"this_property": ["r²SCAN single point with band energies, 10 runs (24 atoms, 108 k-points): from 10 s (bands at 36 k-points) to 4.9 min (bands at 779 k-points) on 16 vCPUs, summing to 23 min.", "BoltzTraP2, band interpolation and Boltzmann transport, 5 runs (24 atoms): from 3 s (14 bands, 36 irreducible k-points) to 14 s (15 bands, 1,557 irreducible k-points) on 4 vCPUs (AMD EPYC), summing to 29 s.", "Together these used 6.1 vCPU-hours."]}}